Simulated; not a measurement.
{"formula": "NaTlIn2I4", "space_group": "P2/m", "property": "refractive index and optical absorption", "method": {"name": "r²SCAN+rVV10 by independent particles, moved to HSE06's gap, without excitons, local fields, phonons or spin–orbit coupling", "program": "dft", "known_error": "In our tests on 54 crystals with direct gaps over 1.2 eV, it missed the refractive index measured below the gap by 3% on average, while Abbe numbers were about a quarter too high, and absorption near the edge was often only half the measured."}, "notes": ["If p, d or f levels of Tl and I form a band edge, spin–orbit coupling mixes them, which can brighten a weak or forbidden transition, though not one that parity forbids, and can shrink the spread between polarisations.", "The onsets share the error of HSE06's gap. In our tests on ten halides of Tl or Pb, HSE06 without spin–orbit coupling missed the measured gap by 0.3 eV on average, either way.", "In our tests on five halides of Tl or Pb, HSE06's gap with the coupling was 0.4 to 1.0 eV narrower than the measured one.", "The remaining notes are on the crystal's structure and ground state.", "Without spin–orbit coupling, the gap in r²SCAN+rVV10 of a halide of Tl or Pb is typically about 10% too narrow.", "With spin–orbit coupling a gap in r²SCAN+rVV10 is usually too narrow, so it needn't be nearer the real one than the gap without."], "caution": "Some of these results are doubtful; see the notes after them.", "structure": {"cell": {"a": 8.353, "b": 4.768, "c": 8.373, "beta": 108.96}, "sites": [["Na", "1a", 0, 0, 0], ["Tl", "1f", 0, 0.5, 0.5], ["In", "1e", 0.5, 0.5, 0], ["In", "1g", 0.5, 0, 0.5], ["I", "2m", 0.2431, 0, 0.7613], ["I", "2n", 0.2344, 0.5, 0.2323]], "relaxed_in": "r²SCAN+rVV10", "starting_structure": "a calculated one from the Alexandria database"}, "values": {"refractive_index_at_long_wavelengths": 2.41, "electronic_permittivity": 5.81, "refractive_index_at_589_nm": 2.71, "refractive_index_at_589_nm_by_polarisation": {"along b": 2.69, "at 35° from c": 2.72, "at 54° from a": 2.73}, "birefringence_at_long_wavelengths": 0.031, "birefringence_at_589_nm": 0.037, "abbe_number": null, "onset_of_direct_absorption_at_1_per_μm_eV": 2.13, "onset_above_band_gap_eV": 0.23, "onset_of_direct_absorption_at_10_per_μm_eV": 3.01, "direct_absorption_at_589_nm_per_μm": 0.9, "efficiency_of_an_ideal_solar_cell_0.5_μm_thick_by_direct_absorption_percent": 18.1}, "ground_state": {"method": "r²SCAN+rVV10", "program": "dft", "energy_above_hull_meV_per_atom": 51, "magnetic_order": "none"}, "notes_on_the_results": {"notes": ["Every transition is moved up by 0.30 eV, which makes the least direct gap 1.96 eV, as in HSE06. The band gap in HSE06 is 1.90 eV, and without phonons nothing is absorbed between the two.", "The transition across r²SCAN+rVV10's least direct gap, at Γ, is weak: its Kane energy 2|p|²/m is 0.98 eV, as a mean over polarisations. The first transition at that point whose mean Kane energy is 1 eV or more lies 0.19 eV higher.", "Some polarisation reaches 1 per μm at 2.06 eV, and at 2.17 eV all of them do, a spread of 0.11 eV. The first polarisation lies along b and the last at 28° from c, 90° apart.", "Up to 9 eV, the mean ε₂, smoothed by 0.1 eV, has peaks of 12 at 4.7 eV and 4.5 at 7.4 eV.", "Light of 589 nm lies above the direct gap, so the index there is the real part of a complex one, which we haven't tested and which can change fast with the wavelength. The mean index rises by 0.2207 from 656 to 486 nm, for an Abbe number of 7.8, which doesn't count, since the crystal absorbs at or near those wavelengths.", "Sunlight (AM1.5G) offers 17.1 mA/cm² above the band gap of 1.90 eV, of which a film 500 nm thick on a mirror, with no reflection at its front, absorbs 12.4 by direct transitions. With only the radiative loss of a perfect absorber with that gap, a film's efficiency would be 18.1%.", "Spin–orbit coupling, which is left out, narrows the least direct gap by 0.23 eV, and may move the onsets by as much. The absorption at 589 nm could then be much stronger."]}, "run_times": {"this_property": ["HSE06 single point with band energies (8 atoms, 45 k-points, bands at 3 k-points): 35 s on 16 vCPUs (Intel Xeon).", "r²SCAN+rVV10 single point with independent-particle optics (8 atoms, 54 k-points, 112 bands, k·p interpolation between the k-points): 2.2 min on 4 vCPUs (Intel Xeon).", "r²SCAN+rVV10 single point with independent-particle optics (8 atoms, 54 k-points, 1 k-point for the optics, 18 empty bands): 44 s on 4 vCPUs (Intel Xeon).", "Together these used 21 vCPU-minutes."]}}